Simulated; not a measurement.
{"formula": "CoV3O8", "space_group": "Iba2", "property": "Bader charges", "method": {"name": "r²SCAN+U (U = 2.3 eV on Co and 1 eV on V), with Bader's analysis of the density", "program": "our DFT code", "known_error": "In our tests on over 100 crystals, our DFT code's and VASP's mean charges of an element differed by 0.01 e in the median, and by about 0.3 e at most, in perchlorates, where our DFT code's match a calculation with all the electrons."}, "notes": ["Sites are numbered by element in the order of the structure's list, and are given only where an element's atoms differ by 0.05 e or more.", "A Bader charge is not an oxidation state: in a salt it's usually smaller, and in an alloy it also counts how the atoms share the space.", "Our own script averages the atoms' charges, and gives any maximum of the density on a bond between two like atoms of a non-metal or metalloid to those atoms.", "The remaining notes are on the crystal's structure and ground state.", "In our tests on oxides, the gap in r²SCAN with a U missed measured ones by 0.5 eV on average, and was about as often too wide as too narrow.", "r²SCAN+U can choose the wrong magnetic order, or give one to a crystal that really has none."], "caution": "The crystal's structure or ground state is in some doubt; see the notes after the results.", "structure": {"cell": {"a": 9.84, "b": 14.275, "c": 8.431}, "sites": [["Co", "8c", 0.1732, 0.1568, 0], ["V", "8c", 0.0562, 0.2978, 0.3081], ["V", "8c", 0.1594, 0.1505, 0.6186], ["V", "8c", 0.1679, 0.477, 0.8133], ["O", "8c", 0.0113, 0.1112, 0.5629], ["O", "8c", 0.0177, 0.4201, 0.3166], ["O", "8c", 0.0868, 0.2321, 0.7993], ["O", "8c", 0.146, 0.2635, 0.4711], ["O", "8c", 0.1508, 0.2729, 0.1464], ["O", "8c", 0.2209, 0.4174, 0.6606], ["O", "8c", 0.2245, 0.0807, 0.8019], ["O", "8c", 0.2256, 0.4237, 0.9758]], "relaxed_in": "r²SCAN+U (U = 2.3 eV on Co and 1 eV on V)", "starting_structure": "a calculated one from the Materials Project"}, "values": {"mean_charges_e": {"Co": 1.51, "V": 2.27, "O": -1.04}, "charges_of_unlike_sites_e": {"V1": 2.31, "V2": 2.19, "V3": 2.31, "O1": -0.91, "O2": -1.14, "O3": -1.06, "O4": -1.08, "O5": -1.07, "O6": -0.92, "O7": -1.16, "O8": -0.98}, "mean_basin_volumes_Å3": {"Co": 9.1, "V": 7.3, "O": 14.4}}, "ground_state": {"method": "r²SCAN+U", "program": "our DFT code", "energy_above_hull_meV_per_atom": 0, "magnetic_order": "antiferromagnetic", "kind_of_order_is_decided_in_this_method": false}, "notes_on_the_results": {"notes": ["The remaining notes are on the crystal's structure and ground state.", "The magnetic order is undecided, since the lowest states are too close to rank with confidence.", "The gap depends on the order: in r²SCAN+U and on the same k-points, another state, with a net moment of 4.0 μB per formula unit, has a gap that is 0.11 eV narrower."]}, "run_times": {"this_property": ["Our DFT code, r²SCAN+U single point with Bader charges (48 atoms, 72 k-points, spin-polarised): 2.2 min on 16 vCPUs (AMD EPYC)."]}}